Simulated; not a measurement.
{"formula": "Sn3N4", "space_group": "Fd-3m", "property": "point defect", "of": {"defect": "Sn on N's site"}, "method": {"name": "r²SCAN supercell at one k-point, searched from several starting structures in PBEsol, relaxed in VASP, given its energies by single points in our DFT code, corrected for its size, and set against HSE06's band edges", "program": "VASP 6.6.1 for the supercells' structures, with our DFT code for their energies, our DFT code for the band edges and the permittivity, and pydefect 0.10.1 for the correction", "known_error": "This sort of defect wasn't checked systematically, but donors' levels deeper than 0.1 eV were 0.4 eV from measured ones on average, and anion vacancies' 0.6 eV; formation energies were 0.5 eV off for Schottky and Frenkel pairs, nearly all in halides, and a like calculation of neutral oxygen vacancies was 0.8 eV off. All those tests but the oxygen vacancies' had VASP's energies for the supercells, and not our DFT code's. The cells weren't relaxed again in our DFT code, which would usually change the energies only slightly."}, "caution": "Some of these results are doubtful; see the notes after them.", "structure": {"origin_choice": 2, "cell": {"a": 9.037}, "sites": [["Sn", "8a", 0.125, 0.125, 0.125], ["Sn", "16d", 0.5, 0.5, 0.5], ["N", "32e", 0.259, 0.259, 0.259]], "relaxed_in": "r²SCAN", "starting_structure": "a calculated one from the Materials Project"}, "values": {"host_band_gap_eV": 1.64, "stable_charges": null, "transition_levels": [{"charges": "+3/+2", "above_valence_band_eV": 1.57, "below_conduction_band_eV": 0.07, "kind": "shallow donor"}, {"charges": "+2/+1", "above_valence_band_eV": 1.6, "below_conduction_band_eV": 0.03, "kind": "shallow donor"}, {"charges": "+1/0", "above_valence_band_eV": 1.63, "below_conduction_band_eV": 0.01, "kind": "shallow donor"}], "formation_energy_with_fermi_level_at_valence_band_top_eV": {"+3": 1.12, "+2": 2.69, "+1": 4.29, "0": 5.92}, "formation_energy_with_fermi_level_in_mid_gap_eV": null, "growth_for_these_energies": {"chemical_potentials_from_elements_at_0_K_eV": {"Sn": 0.0, "N": 0.0}, "in_equilibrium_with": ["the phases into which the crystal would decompose, in its place", "elemental Sn"]}}, "ground_state": {"method": "r²SCAN", "program": "our DFT code", "energy_above_hull_meV_per_atom": 89, "magnetic_order": "none"}, "notes_on_the_results": {"notes": ["Charges from +3 to −1 were calculated, in a supercell of 84 atoms whose images lie 11.1 Å apart. There, at one mean-value k-point, away from Γ, VASP relaxed 18 defect structures with PBEsol, and then, with r²SCAN, the best at each charge that the defect held. A relaxation stops, often at its first step in the second functional, once it is predicted to gain under 4 meV more in the first or 8 meV in the second, and that gain is counted. One that runs out of steps may have up to 50 meV left. The size correction (after Kumagai and Oba) uses a static permittivity of 15.4.", "Aligned by the mean electrostatic potential, HSE06's valence-band top lies 0.55 eV below r²SCAN's, and its conduction-band bottom 0.13 eV above r²SCAN's, whose gap is 0.96 eV with the supercell's settings. These values leave out spin–orbit coupling, which hardly changes the ground state's gap. Unless it is said below, a deep level stays put while those edges move, so its depth changes by that edge's shift.", "The formation energies and levels are from single points in our DFT code with r²SCAN, at the same k-point, on the structures that VASP relaxed: the perfect cell's and the defect's at charges of +3, +2, +1, 0 and −1. The elements' energies are our DFT code's too, as the chemical potentials are. The structures, the spins, the orbitals that decide which states count and the band masses are VASP's. So are r²SCAN's own gap and band edges above.", "The level (+3/+2) is shallow: no deeper state of its electron was found by a search that began in PBEsol, and a hydrogen-like model with a calculated band mass of 0.13 free-electron masses binds it by roughly 0.067 eV. The level (+2/+1) is shallow: no deeper state of its electron was found by a search that began in PBEsol, and a hydrogen-like model with a calculated band mass of 0.13 free-electron masses binds it by roughly 0.03 eV. The level (+1/0) is shallow: no deeper state of its electron was found by a search that began in PBEsol, and a hydrogen-like model with a calculated band mass of 0.13 free-electron masses binds it by under 0.01 eV.", "At a charge of +3, it has 2 N at 2.33 Å and 3 Sn at 2.55 to 2.71 Å, where N had 4 Sn at 2.10 to 2.18 Å (of which 1 Sn is now 3.25 Å away), and lies 1.0 Å off the site, and one Sn atom has moved 0.8 Å away from the defect's site.", "At a charge of +1 it or the atoms near it can rearrange, but the best such structure that was found misses being stable by 0.61 eV where it comes nearest: it has 4 Sn at 2.51 to 2.72 Å and 1 N at 3.03 Å, where N had 4 Sn at 2.10 to 2.18 Å and 1 N at 3.20 Å, and lies 0.5 Å off the site, and one Sn atom has moved 0.9 Å away from the defect's site.", "By these energies the crystal can't form from N₂ at 1000 K and 1 bar (−1.03 eV for N), so, of the growths that its competing phases allow, the one that needs the least of that gas is taken, whether or not it is the best. These energies put the crystal 80 meV per atom above its competing phases of other formulas, so it is taken as level with them, which narrows the chemical potentials' range or fixes them.", "A separate search, for the crystal's doping limits, found this defect lower, with a formation energy at the valence-band top of −1.10 eV at a charge of +5 and 0.20 eV at +4 (for a charged state, that is VASP's energy plus the two codes' difference in this study). So which charges are stable isn't settled, nor is any level or energy that this undercuts.", "These numbers aren't settled, and are only for information. The charges that came out stable are +3, +2, +1 and 0. In mid-gap the formation energy came out at 3.57 eV.", "With the Fermi level at the valence-band top, the formation energy is 9.44 eV at a charge of −1. By these runs that charge is never stable, and in a larger cell the defect may not keep it.", "No growth is in equilibrium with so unstable a crystal. Its own atoms' chemical potentials are on average 0.08 eV higher than those that are used, and one element's may be many times that, which would shift the formation energies, but not the levels.", "The size correction reaches 1.6 eV, so the energy at a charge of +3 is less sure. No charge more positive than +3 was calculated, though it may reach one, so a level may be missing, and the formation energy too high. Only the nearest neighbours are listed, so longer bonds may be left out.", "The remaining notes are on the crystal's structure and ground state.", "At its size, the gap in r²SCAN is typically 20 to 40% too narrow, by our tests, and can be under half the real one."]}, "run_times": {"this_property": ["Our DFT code, HSE06 single point with band energies (14 atoms, 5×5×5 k-mesh, bands at 1 k-point): 50 s on 16 vCPUs (AMD EPYC).", "Our DFT code, r²SCAN single point with band energies (14 atoms, 5×5×5 k-mesh, bands at 4 k-points): 6 s on 4 vCPUs (AMD EPYC).", "Our DFT code, r²SCAN DFPT Γ-point phonons, permittivity and Born charges with their ground state (14 atoms, 5×5×5 k-mesh, 7×7×7 k-mesh for the density and further k-points of its own for the field's response): 85 s on 4 vCPUs (AMD EPYC 9R45).", "pydefect, finite-size charge corrections, 20 runs: 2 to 3 s each on 4 vCPUs, summing to 53 s.", "Our DFT code, r²SCAN single point, 6 runs (84 atoms, 1 k-point): from 55 s (charged cell) to 2.8 min (spin-polarised, charged cell) on 4 vCPUs (Intel Xeon), summing to 9.4 min.", "Its runs, timed or not, include those on the perfect crystal, and any on an element, but not those behind its hull of competing phases."]}}